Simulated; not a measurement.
{"formula": "Hf5MnZn4", "space_group": "P4/mmm", "property": "optical response and colour of a metal", "method": {"name": "r²SCAN", "program": "dft", "known_error": "In our tests on 21 metals, its reflectance near 633 nm missed the measured one by 4 percentage points in the median, but by 19 to 28 in copper, TiN and AuAl₂, and in an earlier test by 38 in VN."}, "notes": ["The spectrum is that of independent particles, without local fields or spin–orbit coupling. The free electrons' damping isn't calculated, but taken as 0.1 eV. The transitions between bands are smeared by 0.1 eV, and their lifetimes, which would smooth peaks and dips, are left out.", "A reflectance is a flat surface's at normal incidence, and the colour is that of its mirror reflection in daylight. They and ε are means over polarisations. The film is free-standing and has that mean ε, and the sunlight is AM1.5G. The sphere is far smaller than the wavelength, and a value for a range is a mean over photon energy.", "The lowest plasmon is taken as the first energy at which ε₁ rises through zero with an ε₂ under 2, or under 5 if that zero is sharp. The strongest peak of energy loss can lie far higher. Over 8 eV ε₁ often grazes zero, so the plasmon can be many eV wide, and another zero could have counted. Its energy hasn't been tested against measurement."], "values": {"unscreened_plasma_energy_of_free_electrons_eV": 2.54, "least_unscreened_plasma_energy_over_polarisations_eV": 1.4, "polarisation_of_plasmon_and_onset": "across c", "lowest_plasmon_eV": 15.9, "interband_onset_eV": null, "reflectance_percent": {"450 nm": 51, "550 nm": 55, "633 nm": 55, "650 nm": 55}, "permittivity_at_633_nm": {"ε1": 7.5, "ε2": 26}, "interband_ε2": {"0.5 eV": 39, "0.75 eV": 28, "1 eV": 28, "1.25 eV": 21, "1.5 eV": 22, "2 eV": 26, "3 eV": 18, "5 eV": 9.1}, "colour_CIELAB": {"L*": 79, "a*": -1, "b*": 3, "C*": 3}, "sunlight_absorbed_by_an_opaque_piece_percent": 46, "daylight_through_a_10_nm_film_percent": 18, "width_of_hyperbolic_range_eV": 0.0, "absorption_of_a_small_sphere_in_water_um2_per_um3": {"400 to 700 nm": 12, "700 to 1350 nm": 3.9}, "mean_interband_ε2_from_800_to_2500_nm": 27}, "structure": {"cell": {"a": 3.244, "c": 16.403}, "sites": [["Hf", "1a", 0, 0, 0], ["Hf", "2g", 0, 0, 0.2037], ["Hf", "2g", 0, 0, 0.4089], ["Mn", "1d", 0.5, 0.5, 0.5], ["Zn", "2h", 0.5, 0.5, 0.1014], ["Zn", "2h", 0.5, 0.5, 0.3052]], "relaxed_in": "r²SCAN", "starting_structure": "a calculated one from the Open Quantum Materials Database"}, "ground_state": {"method": "r²SCAN", "program": "dft", "energy_above_hull_meV_per_atom": 19, "magnetic_order": "none"}, "notes_on_the_results": {"notes": ["The free electrons' plasma energy is 2.54 eV (3.0 across c and 1.4 along c). The plasmon is given for light polarised across c, where the crystal conducts best. That polarisation's ε₁ first rises through zero at 0.55 eV, but with an ε₂ of 30 that is too damped to count as a plasmon. The lowest zero that is sharp, or has little loss, is the plasmon at 15.90 eV.", "Up to 8 eV, the mean ε₂ of the transitions between bands has a local peak of 29 at 1.8 eV. For light polarised across c, the ε₂ of the transitions between bands is already over 1 at 0.3 eV, the lowest energy that is looked at, so no onset is given. A clear window, in which it stays under 1 just above the plasmon, is looked for only where the plasmon lies under 5 eV.", "At 633 nm, depending on the polarisation, it reflects 55% across c and 53% along c, a contrast of 2 points.", "The absorption of a small sphere of it in water has no strong, clear peak between 0.5 and 5 eV, but rises to 59 μm² per μm³ by 5 eV. The sphere's plasmon needs ε₁ near −3.5 and a small ε₂.", "From 7.48 eV to 8 eV, the highest that is looked at, ε₁ is negative for one polarisation and positive for another, and that is the widest of several such stretches. But to count as hyperbolic it has to be larger in size than ε₂ in both, and no such range is 0.05 eV wide. Within that stretch it comes nearest at 7.68 eV, where ε is 0.77 + 5.1i across c and −0.76 + 5.2i along c."]}, "run_times": {"this_property": ["r²SCAN single point with independent-particle optics (10 atoms, 507 k-points, 179 bands, k·p interpolation between the k-points): 2.5 min on 4 vCPUs (AMD EPYC)."]}}